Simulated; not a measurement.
{"material": "rutile TiO₂ with 1 B for Ti and 1 interstitial H in 8 formula units, in the lowest arrangement found, stress-free", "wanted": "its permittivity, soft modes and gap, as a capacitor's dielectric", "series": ["rutile TiO₂ with 1 M for Ti and 1 interstitial H in 8 formula units, in the lowest arrangement found, stress-free: M changes", "rutile TiO₂ with n times 1 B for Ti and 1 interstitial H, in the lowest arrangement found, stress-free: the share changes", "rutile TiO₂ with 1 B for Ti in 8 formula units, made neutral, in the lowest arrangement found, stress-free: what makes it neutral changes"], "method": "Plane-wave PAW DFT in VASP 6.6.1 (a patched build, r10), at 0 K and without spin, in a neutral periodic cell, Ti₇BHO₁₆. It has a cutoff of 600 eV, mostly the GW potentials, a correction for Pulay stress, and 16 k-points, moved a quarter of a step off Γ. The learned potential PET-MAD relaxed all 5 distinct arrangements of the added and missing atoms. It then searched for distortions from 184 shaken starts, and PBEsol relaxed its lowest 5 minima and went on from the lowest. The arrangements had two searches, of which the second and longer favoured symmetric ones, and replaced the first only if PBEsol put it 3 meV per formula unit lower. Each functional relaxed the atoms and the lattice itself, and went on downhill wherever a vibration at Γ was unstable, alone or with a strain, whose stiffness was taken from the learned potential. So only distortions with this cell's period were tried. Force constants are by central differences: along all 72 directions in PBEsol, and along the soft and polar ones (12 in r²SCAN+rVV10 and 13 in the LDA) in the others, with PBEsol's between the rest. Optical permittivities and Born charges are by perturbation theory, which VASP doesn't have for meta-GGAs. So each permittivity that is labelled r²SCAN+rVV10 has that functional's structure and forces, but PBEsol's optical part and Born charges on that structure. For fields of 1 MV/cm, the atoms are relaxed at fixed strain under the field's forces on their zero-field Born charges, with the symmetry that the field leaves. Gaps are on a finer mesh through Γ. A hybrid's is for the r²SCAN+rVV10 structure, as PBEsol's gap there plus the hybrid's change from it on a coarse mesh. The dielectric-dependent hybrid is PBE0 with its share of exact exchange set to 1 over PBEsol's mean optical permittivity there.", "definitions": "Permittivities are relative and at fixed strain, for one domain with classical ions at 0 K, and have no part from moving walls, hopping defects or carriers. a, b and c are the conventional axes of the ideal rutile structure, as this cell deforms them. Where it shears them, values along a, b and c are along the three perpendicular directions that lie nearest to them. A mean is a third of the trace. A numerical range is for every force constant being 0.1 eV/Å² stiffer or softer, and a permittivity is given as over a value where a direction that carries a dipole is too flat to resolve. The permittivity between two fields is the change in electric displacement over the change in field, each applied to the relaxed cell. An axis's soft mode is the lowest transverse vibration that gives at least a tenth of the ions' permittivity along it, or else the one that gives most. Where several give about a tenth, a slight change in the forces can change which that is. A negative frequency is an imaginary one. A polar distortion is one that allows a polarisation which the ions on their ideal sites wouldn't, and may be only a dopant's off-centring. Shifts are from the nearest ideal sites, less the anions' mean shift. Their polarisation has no part from the electrons, and includes that of the atoms that move around a dopant or vacancy, which isn't ferroelectricity. Space groups hold within 0.012 Å, and coordinations are Hoppe's effective ones. A cell's framework is the bonds of the cations on Ti's sites, up to 1.3 times each one's mean length. The cell counts as its phase while it keeps most of the ideal framework's bonds, gains few others, and keeps roughly its shape, so it may be tilted, distorted, or rebuilt around a dopant.", "known_errors": ["Against measurements, where the first method is judged by marks that were set beforehand. In these checks alone, a cell with any polar distortion counts as having a 1/ε of 0, since none of the measured crystals is ferroelectric.", "1/ε of rutile, anatase, SnO₂ and GeO₂ at room temperature, in r²SCAN+rVV10, PBEsol and the LDA: 7 values are off by a mean 27%, 31% and 21%, or with signs −23%, −31% and −19% (mark 20%). That misses.", "1/ε of rutile, titanates and BaZrO₃ under 50 K, in r²SCAN+rVV10, PBEsol and the LDA: 6 values are off by a mean 32%, 49% and 31%, or with signs −27%, −49% and −2.7% (mark 20%). That misses.", "1/ε between undoped oxides or their axes, in r²SCAN+rVV10, PBEsol and the LDA: 20 changes are off by 23%, 24% and 26% of their mean size (mark 50%); the sign is right in 20, 20 and 20 of 20 (mark 80%). That passes. Scored again afterwards, with each polar cell's own permittivity: 20 changes are off by 24%, 26% and 26% of their mean size; the sign is right in 20, 19 and 20 of 20.", "1/ε with doping or alloying, in rutile, perovskites and MgO, where Al in rutile has only a sign, in r²SCAN+rVV10, PBEsol and the LDA: 7 changes are off by 132%, 122% and 136% of their mean size (mark 50%); the sign is right in 8, 5 and 7 of 10 (mark 80%). That misses. Scored again afterwards, with each polar cell's own permittivity: 7 changes are off by 62%, 72% and 63% of their mean size; the sign is right in 8, 6 and 7 of 10.", "SrTiO₃'s permittivity between ±1 MV/cm at room temperature, from a fit that is probably extrapolated, and which of two directions in rutile a field lowers more, in r²SCAN+rVV10, PBEsol and the LDA: 1 value is off by 39%, 54% and 17%, or with signs 39%, 54% and 17% (mark 30%); the sign is right in 1, 1 and 1 of 1 (mark 100%). That misses.", "Undoped oxides' soft modes at room temperature, in r²SCAN+rVV10, PBEsol and the LDA: 11 values are off by a mean 17%, 27% and 15%, or with signs −14%, −27% and −9% (mark 15%). That misses.", "Undoped oxides' lattice constants at room temperature, in r²SCAN+rVV10, PBEsol and the LDA: 12 values are off by a mean 0.2%, 0.3% and 1.2%, or with signs −0.2%, −0.3% and −1.2% (mark 0.5%). That passes.", "Undoped oxides' optical permittivity, which for the first method is PBEsol's on its structure, in r²SCAN+rVV10, PBEsol and the LDA: 7 values are off by a mean 15%, 16% and 15%, or with signs 15%, 16% and 15% (mark 10%). That misses.", "Undoped oxides' gaps, mostly optical ones, in HSE06, the dielectric-dependent hybrid, r²SCAN+rVV10, PBEsol and the LDA: 18 values are off by a mean 8%, 6%, 29%, 42% and 40%, or with signs −2.6%, 3.0%, −29%, −42% and −40% (mark 10%); 11 changes are off by 38%, 20%, 38%, 48% and 43% of their mean size (mark 50%); the sign is right in 10, 11, 10, 9 and 10 of 11 (mark 80%). That passes.", "Undoped rutile TiO₂ is much too soft here. Its permittivity in r²SCAN+rVV10 is about 270 along a and 440 along c, against a measured 90 and 167 at room temperature, and 115 and 251 at 4 K (Samara and Peercy). So it probably turns polar too readily with strain or dopants. In PBEsol even the stress-free crystal distorts, by its vibration at (½, ½, ¼), which the real one doesn't.", "A ferroelectric cell's permittivity is that of one frozen domain. So a dopant or strain that makes it more polar can lower it here, and yet raise it at room temperature, by bringing the Curie point nearer. No such permittivity has a check against measurements.", "A finer k-mesh moved a soft mode's force constant by up to 0.1 eV/Å² in rutile, anatase and SrTiO₃, which is about 3% of a permittivity of 100, and 30% of one of 1,000. Equivalent axes can differ by as much. Four cases were repeated whole on finer meshes, which moved their gaps by under 1%.", "In the first 63 repeats in Quantum ESPRESSO, with other potentials, PBEsol's 1/ε differed by a median 3%. Soft crystals differed more: KTaO₃'s permittivity was about 330 here and 2,500 there, and BaO's 109 and 75.", "A doped cell is one arrangement, and not an average over them. So the arrangement, and the cell's shape, can decide the sign of a change, and of a trend with the share.", "The learned potential slightly favours polar forms. Of the first 135 cells that were searched again from another seed, two ended lower, by 1 and 4 meV per formula unit. "], "doubts": ["Some of these results are doubtful; see the notes after them."], "static_permittivity_along_a_b_c": {"r²SCAN+rVV10": [75.6, 86.2, 71.3], "PBEsol": [79.8, 92.7, 80.6], "LDA": [73.2, 81.7, 68.7]}, "mean_static_permittivity": {"r²SCAN+rVV10": 77.7, "PBEsol": 84.4, "LDA": 74.5}, "principal_static_permittivities": {"r²SCAN+rVV10": [60.6, 66.0, 106], "PBEsol": [65.1, 69.7, 118], "LDA": [58.0, 63.7, 102]}, "optical_permittivity_along_a_b_c": {"PBEsol on the r²SCAN+rVV10 structure": [6.3, 6.23, 7.41], "PBEsol": [6.25, 6.19, 7.36], "LDA": [6.43, 6.36, 7.5]}, "along b (the most polarisable axis in PBEsol)": {"static_permittivity's_numerical_range": {"r²SCAN+rVV10": [82.4, 90.5], "PBEsol": [88.1, 98.2], "LDA": [78.4, 85.4]}, "permittivity_between_fields_of_±1_MV_per_cm": {"r²SCAN+rVV10": 87.9, "PBEsol": 95.3, "LDA": 81.8}, "polarisation_gained_in_each_field_uC_per_cm2": {"r²SCAN+rVV10": [7.81, 7.58], "PBEsol": [8.34, 8.36], "LDA": [7.11, 7.19]}, "energy_stored_in_each_field_J_per_cm3": {"r²SCAN+rVV10": [3.94, 3.79], "PBEsol": [4.2, 4.22], "LDA": [3.54, 3.59]}}, "soft_mode_along_a_b_c_per_cm": {"r²SCAN+rVV10": [88, 88, 150], "PBEsol": [82, 82, 143], "LDA": [87, 124, 155]}, "its_share_of_the_ions'_permittivity": {"r²SCAN+rVV10": [0.24, 0.13, 0.26], "PBEsol": [0.24, 0.16, 0.22], "LDA": [0.17, 0.24, 0.15]}, "the_cell's_lowest_and_highest_optical_vibration_per_cm": {"PBEsol": [82, 3099]}, "gap_eV": {"r²SCAN+rVV10": 2.53, "PBEsol": 2.18, "LDA": 2.13, "HSE06": 3.74, "dielectric-dependent hybrid": 3.54}, "dielectric-dependent_hybrid's_share_of_exact_exchange": 0.15, "space_group": {"r²SCAN+rVV10": "P1, whose arrangement is itself polar", "PBEsol": "P1, whose arrangement is itself polar", "LDA": "P1, whose arrangement is itself polar"}, "a_b_c_A": {"r²SCAN+rVV10": [4.587, 4.674, 2.913], "PBEsol": [4.585, 4.693, 2.906], "LDA": [4.54, 4.641, 2.882]}, "angles_deg": {"r²SCAN+rVV10": [90.1, 89.8, 89.4], "PBEsol": [90.1, 89.8, 89.4], "LDA": [90.1, 89.7, 89.6]}, "volume_per_formula_unit_A3": {"r²SCAN+rVV10": 31.22, "PBEsol": 31.27, "LDA": 30.36}, "mean_polar_shift_of_Ti_along_a_b_c_A": {"r²SCAN+rVV10": [0.0, -0.03, -0.071], "PBEsol": [-0.001, -0.03, -0.078], "LDA": [-0.003, -0.032, -0.068]}, "polarisation_of_the_ions'_shifts_by_formal_charges_uC_per_cm2": {"r²SCAN+rVV10": 32.5, "PBEsol": 33.2, "LDA": 33.6}, "what_explains_them_in_r²SCAN+rVV10": {"by_element": {"B": {"mean_bond_A": 1.388, "shortest_bond_A": 1.372, "coordination": 3.0, "largest_shift_A": 1.17, "mean_PBEsol_born_charge_along_a_b_c_e": [3.36, 1.47, 3.63]}, "Ti": {"mean_bond_A": 1.94, "shortest_bond_A": 1.794, "coordination": 5.6, "largest_shift_A": 0.17, "mean_PBEsol_born_charge_along_a_b_c_e": [5.67, 5.72, 6.92]}, "O": {"largest_shift_A": 0.29, "mean_PBEsol_born_charge_along_a_b_c_e": [-2.75, -2.62, -3.3]}, "H": {"mean_bond_A": 0.983, "shortest_bond_A": 0.983, "coordination": 1.0, "largest_shift_A": 0.85, "mean_PBEsol_born_charge_along_a_b_c_e": [0.99, 0.46, 0.75]}}, "framework's_bonds": {"ideal": 48, "lost": 3, "new": 0}, "valence_edge": {"over_the_mean_potential_at_the_oxygen_cores_eV": 122.7, "elements'_shares": {"O": 0.96}}, "conduction_edge": {"over_the_mean_potential_at_the_oxygen_cores_eV": 125.23, "elements'_shares": {"Ti": 0.95}}}, "changes": {"from": "rutile TiO₂, stress-free", "1000 over the mean static permittivity": {"r²SCAN+rVV10": 9.8, "PBEsol": 9.7, "LDA": 9.3, "methods_agree_on_the_sign": "yes"}, "the permittivity between fields of ±1 MV/cm along the most polarisable axis": {"r²SCAN+rVV10": -216.1, "PBEsol": -319.7, "LDA": -190.2, "methods_agree_on_the_sign": "yes"}, "the gap, in eV": {"r²SCAN+rVV10": 0.32, "PBEsol": 0.31, "LDA": 0.29, "HSE06": 0.34, "dielectric-dependent hybrid": 0.54, "methods_agree_on_the_sign": "yes"}}, "wholly_in_r²SCAN+rVV10": {"method": "The same structure and force constants, with r²SCAN+rVV10's own optical permittivity and Born charges, from finite fields on a k-mesh of their own. In tests in PBEsol, such meshes made the optical permittivity 2 to 3% too low.", "static_permittivity_along_a_b_c": [72.1, 82.0, 67.5], "optical_permittivity_along_a_b_c": [5.53, 5.46, 6.52]}, "r²SCAN+rVV10_structure": {"cell_A": [[4.611, 4.699, 0.005], [4.562, -4.65, 0.011], [-4.597, -0.02, -5.833]], "fractional_positions": {"B": "0.2466 0.9800 0.7505", "Ti": "0.1481 0.6367 0.2800; 0.8801 0.3735 0.7716; 0.2681 0.2605 0.5061; 0.6551 0.1349 0.2645; 0.0215 0.9877 0.0061; 0.7408 0.7461 0.5064; 0.5010 0.5068 0.0087", "O": "0.3581 0.1599 0.7502; 0.4038 0.5509 0.7571; 0.0841 0.7882 0.5394; 0.4546 0.7273 0.4815; 0.1274 0.3151 0.2535; 0.1472 0.9217 0.2505; 0.2026 0.4961 0.0055; 0.8790 0.0672 0.7526; 0.8784 0.6737 0.7537; 0.5620 0.2396 0.4963; 0.9538 0.2455 0.4994; 0.6483 0.4240 0.2543; 0.2952 0.9988 0.9605; 0.7185 0.9800 0.0071; 0.6301 0.8162 0.2492; 0.8146 0.4942 0.0079", "H": "0.6088 0.8251 0.8876"}}, "notes_on_the_results": {"doubts": ["In r²SCAN+rVV10, PBEsol and the LDA the cell is polar, so its permittivity may be a frozen ferroelectric's, and far from that at room temperature."]}, "run_times": ["a search with the learned potential PET-MAD, 2 runs (25 atoms): 116 to 190 s each on 16 vCPUs (AMD EPYC).", "a search with the learned potential PET-MAD, 2 runs (25 atoms): 120 to 213 s each on 32 vCPUs (AMD EPYC, Intel Xeon).", "PBEsol relaxation in VASP, 12 runs (25 atoms): 136 to 522 s each on 16 vCPUs (AMD EPYC, Intel Xeon).", "PBEsol forces on displaced atoms in VASP, 18 runs (25 atoms): 644 to 1,411 s each on 16 vCPUs (AMD EPYC, Intel Xeon).", "r²SCAN+rVV10 relaxation in VASP, 2 runs (25 atoms): 975 to 1,309 s each on 16 vCPUs (AMD EPYC).", "PBEsol permittivity and Born charges by perturbation theory in VASP, 3 runs (25 atoms): 439 to 775 s each on 16 vCPUs (AMD EPYC).", "r²SCAN+rVV10 forces on displaced atoms in VASP, 14 runs (25 atoms): 392 to 1,050 s each on 16 vCPUs (AMD EPYC, Intel Xeon).", "r²SCAN+rVV10 relaxation under constant forces in VASP, 2 runs (25 atoms): 1,081 to 1,487 s each on 16 vCPUs (AMD EPYC, Intel Xeon).", "r²SCAN+rVV10 levels on a fine mesh in VASP (25 atoms): 396 s on 16 vCPUs (AMD EPYC).", "PBEsol relaxation under constant forces in VASP, 2 runs (25 atoms): 341 to 346 s each on 16 vCPUs (AMD EPYC, Intel Xeon).", "PBEsol levels on a fine mesh in VASP, 3 runs (25 atoms): 233 to 254 s each on 16 vCPUs (AMD EPYC, Intel Xeon).", "LDA relaxation in VASP, 2 runs (25 atoms): 294 to 319 s each on 16 vCPUs (AMD EPYC).", "LDA forces on displaced atoms in VASP, 10 runs (25 atoms): 124 to 929 s each on 16 vCPUs (AMD EPYC, Intel Xeon).", "LDA permittivity and Born charges by perturbation theory in VASP (25 atoms): 672 s on 16 vCPUs (AMD EPYC).", "LDA relaxation under constant forces in VASP, 2 runs (25 atoms): 238 to 544 s each on 16 vCPUs (AMD EPYC).", "LDA levels on a fine mesh in VASP (25 atoms): 248 s on 16 vCPUs (AMD EPYC).", "HSE06 single point in VASP, 2 runs (25 atoms): 686 to 778 s each on 32 vCPUs (AMD EPYC).", "dielectric-dependent hybrid single point in VASP (25 atoms): 579 s on 32 vCPUs (AMD EPYC).", "r²SCAN+rVV10 permittivity and Born charges in finite fields in VASP (25 atoms): 1,079 s on 32 vCPUs (Intel Xeon)."]}